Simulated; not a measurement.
{"material": "amorphous Ge₁₅Sb₇As₅Se₇₃", "family": "selector and phase-change alloys", "design": {"base": "Se", "second": "As", "second_percent": 5, "third": "Ge", "third_percent": 15, "fourth": "Sb", "fourth_percent": 7}, "nominal_atomic_percent": {"As": 5.0, "Ge": 15.0, "Sb": 7.0, "Se": 73.0}, "method": "One cell of this glass, which learned potentials quenched from the melt and DFT then relaxed. One cell's values scatter about the glass's. The melts were cooled under a load, which was chosen to bring six trial glasses near their measured densities. So fast a quench leaves more disorder than a real glass has, and the composition may really crystallise or unmix. VASP then calculated the cells in r²SCAN+rVV10 at one k-point, without spin. A cell counts as relaxed if no force is over 0.15 eV/Å. A learned potential proposes how the ions follow a strain or a field, and directions in which it slides are pinned. That can leave one cell's modulus a fifth too high. The moduli are Voigt's averages, an upper bound. Neighbours are counted within 0.4 Å of the sum of their covalent radii but not across four-membered rings, and their means are over the atoms. The mean bond length averages each kind of bond's median. The formation energy is from the elements' crystals and molecules, whose runs had their own cutoff and k-meshes, with no correction. The electrons' responses are plain r²SCAN's. The spectrum is of independent electrons on a finer mesh, with the empty bands raised by HSE06's shift. Tauc's line is fitted where α is 100,000 to 400,000 per cm. The index is at 1550 nm, from that spectrum alone. The index leaves out the defects' absorption, below the Tauc gap or under 0.25 eV in r²SCAN. A nearly gapless cell's index can be a fifth from the others'.", "check_against_measurements": {"summary": "Against measurements on chalcogenide films and glasses, this method's mean error, and its root-mean-square error in a change, were: density 3% low and 4% (32 cases, and 1 with no value); Young's modulus 14% low and 20% (32 cases); index 7% high and 11% (18 cases); dielectric constant κ 4% high and 24% (8 cases, and 2 with no value); Tauc gap 22% low and 29% (27 cases). Over amorphous materials of all sorts, they were 1% high and 2% for 50 bond lengths, and 1% high and 13% for 53 coordination numbers. Between like materials the Tauc gap did no better than predicting no change. There were too few cases to judge dielectric constant κ. No formation energy or thermal conductivity was compared.", "properties": {"density": {"bar": "met", "least_change_taken_as_resolved": "10%"}, "Young's modulus": {"bar": "missed, with an error in a change of 20%, against a bar of 13% and 44% for predicting no change", "least_change_taken_as_resolved": "22%"}, "refractive index": {"bar": "missed, with an error in a change of 11%, against a bar of 3.5% and 22% for predicting no change", "least_change_taken_as_resolved": "13%"}, "mean bond length": {"bar": "missed, with an error in a change of 2.7% among films, against a bar of 2% and 22% for predicting no change", "least_change_taken_as_resolved": "4%"}, "mean coordination number": {"bar": "missed, with an error in a change of 13% (15% among films), against a bar of 10% and 69% for predicting no change", "least_change_taken_as_resolved": "17%"}}, "failed": {"Tauc gap, between like materials": "an error in a change of 29%, against a bar of 9% and 24% for predicting no change"}}, "atoms_in_the_cell": {"As": 5, "Ge": 15, "Sb": 7, "Se": 73}, "density_g_per_cm3": 4.471, "youngs_modulus_gpa": 15.312, "mean_coordination": 2.42, "mean_bond_length_angstrom": 2.427, "formation_energy_ev_per_atom": -0.106, "static_dielectric_constant": 11.078, "refractive_index": 2.726, "tauc_gap_ev": 1.433, "bulk_modulus_gpa": 12.313, "shear_modulus_gpa": 5.922, "electronic_dielectric_constant": 7.208, "hse06_gap_between_levels_at_gamma_ev": 1.647, "failures": [], "structure_from_the_learned_potential": {"cubic_cell_side_angstrom": 14.438, "positions_angstrom": {"As": [[12.137, 4.435, 9.557], [2.44, 12.341, 13.376], [12.127, 2.175, 13.835], [1.014, 5.532, 10.323], [3.105, 0.64, 11.664]], "Ge": [[8.757, 4.877, 10.748], [12.602, 11.376, 6.39], [3.73, 2.081, 8.989], [0.311, 3.056, 7.713], [7.989, 1.49, 6.852], [9.914, 13.279, 6.777], [14.402, 0.255, 12.871], [9.228, 7.517, 9.072], [0.393, 4.369, 4.314], [3.443, 4.682, 2.52], [11.878, 9.336, 1.116], [1.056, 10.128, 4.865], [4.248, 9.048, 5.911], [3.162, 9.482, 13.162], [10.238, 10.656, 13.304]], "Sb": [[7.681, 7.395, 5.926], [11.953, 6.364, 2.882], [9.741, 0.313, 1.639], [10.709, 3.02, 4.151], [7.707, 3.492, 14.438], [7.968, 13.332, 12.147], [12.379, 9.267, 10.653]], "Se": [[14.073, 10.999, 9.656], [10.416, 8.365, 13.949], [3.605, 6.965, 9.114], [0.618, 5.385, 7.918], [13.171, 12.703, 8.31], [4.717, 14.355, 4.092], [9.186, 1.444, 13.766], [0.093, 2.546, 13.363], [7.056, 9.351, 2.1], [2.575, 8.363, 4.412], [5.82, 12.844, 2.654], [13.913, 6.522, 4.598], [0.461, 10.838, 2.641], [2.938, 1.267, 1.22], [6.073, 2.756, 6.203], [5.36, 7.06, 10.698], [8.129, 11.471, 13.929], [0.05, 3.605, 2.097], [8.687, 5.286, 8.375], [9.682, 5.051, 0.277], [5.196, 6.889, 6.118], [11.325, 8.875, 3.351], [1.046, 14.085, 10.868], [7.034, 5.796, 2.969], [2.117, 1.553, 7.355], [11.957, 11.553, 0.293], [8.352, 6.917, 1.35], [4.89, 6.533, 2.172], [8.033, 0.998, 9.193], [10.276, 10.965, 6.684], [10.588, 3.422, 11.098], [13.738, 9.334, 6.263], [3.833, 10.975, 0.437], [13.707, 7.95, 0.485], [6.971, 3.768, 11.836], [5.453, 3.598, 8.302], [4.628, 2.77, 1.751], [5.752, 14.079, 13.351], [1.146, 8.808, 1.664], [7.707, 8.982, 8.008], [11.673, 0.011, 5.553], [13.709, 2.697, 5.588], [6.607, 14.434, 1.083], [12.238, 1.227, 1.638], [11.504, 7.999, 8.526], [10.038, 14.187, 9.02], [0.796, 13.489, 0.336], [3.897, 10.36, 11.071], [8.892, 7.177, 11.398], [7.645, 9.718, 4.28], [10.1, 5.507, 4.536], [12.767, 12.644, 4.405], [2.721, 4.374, 4.773], [1.036, 10.462, 12.738], [6.92, 12.049, 10.122], [1.616, 7.837, 10.019], [1.52, 5.223, 1.207], [6.222, 10.004, 10.985], [8.507, 2.184, 3.016], [13.273, 5.717, 11.289], [3.073, 10.207, 7.65], [5.812, 10.774, 5.391], [10.399, 10.916, 10.962], [10.16, 2.459, 6.651], [7.835, 13.813, 5.818], [4.829, 5.935, 12.681], [13.372, 2.34, 9.481], [2.913, 7.145, 13.514], [2.274, 11.784, 6.081], [12.062, 0.095, 12.56], [2.566, 0.102, 3.31], [4.474, 14.408, 9.8], [2.94, 2.985, 11.008]]}}, "structure_relaxed_by_dft": {"cubic_cell_side_angstrom": 14.425, "positions_angstrom": {"As": [[12.22, 4.251, 9.433], [2.523, 12.108, 13.321], [12.135, 2.041, 13.863], [1.11, 5.553, 10.172], [3.071, 0.662, 11.707]], "Ge": [[8.873, 4.77, 10.711], [12.606, 11.307, 6.504], [3.792, 2.048, 8.952], [0.374, 2.851, 7.586], [7.978, 1.501, 6.645], [9.882, 13.237, 6.657], [0.025, 0.048, 12.912], [9.203, 7.55, 9.256], [0.198, 4.369, 4.251], [3.211, 4.857, 2.278], [11.893, 9.486, 1.351], [1.168, 9.988, 5.155], [4.364, 8.947, 5.99], [3.12, 9.201, 13.093], [10.311, 10.887, 13.476]], "Sb": [[8.081, 8.106, 5.985], [11.698, 6.477, 3.033], [9.67, 0.338, 1.713], [10.597, 3.242, 4.121], [7.787, 3.581, 14.295], [8.024, 13.55, 12.091], [12.336, 9.278, 10.804]], "Se": [[14.065, 11.005, 9.812], [10.362, 8.614, 14.168], [3.674, 6.554, 8.82], [0.621, 5.187, 7.797], [13.088, 12.655, 8.427], [4.75, 14.369, 4.064], [9.318, 1.422, 13.787], [0.176, 2.336, 13.353], [7.044, 9.299, 2.106], [2.42, 7.984, 5.033], [5.549, 12.942, 2.401], [13.496, 6.334, 4.922], [0.781, 10.632, 2.883], [2.853, 1.388, 1.305], [6.05, 2.786, 6.061], [5.39, 6.919, 10.387], [8.263, 11.892, 14.062], [14.167, 3.788, 1.998], [8.809, 5.345, 8.384], [9.607, 5.257, 14.348], [5.76, 7.06, 5.759], [11.219, 9.013, 3.561], [1.141, 13.859, 10.903], [6.637, 5.675, 2.556], [2.276, 1.459, 7.234], [12.049, 11.701, 0.515], [8.084, 7.266, 1.477], [4.588, 6.787, 2.061], [7.874, 0.961, 8.959], [10.251, 10.906, 6.753], [10.663, 3.238, 10.978], [13.792, 9.289, 6.528], [3.813, 10.631, 0.434], [13.631, 8.039, 0.632], [7.061, 3.604, 11.684], [5.544, 3.541, 8.229], [4.531, 3.035, 1.56], [5.789, 14.355, 13.271], [1.018, 8.355, 2.153], [7.577, 9.077, 8.357], [11.729, 14.355, 5.546], [13.803, 2.463, 5.432], [6.475, 0.277, 1.054], [12.204, 1.11, 1.731], [11.43, 8.152, 8.612], [9.924, 14.17, 8.885], [0.964, 13.287, 0.359], [4.082, 10.149, 11.117], [9.053, 7.008, 11.568], [7.49, 10.236, 4.341], [9.686, 5.632, 4.527], [12.836, 12.5, 4.482], [2.557, 4.471, 4.537], [1.025, 10.241, 12.721], [6.942, 11.934, 10.315], [1.753, 7.799, 9.473], [1.248, 5.33, 0.999], [6.409, 10.02, 11.5], [8.457, 2.335, 2.993], [13.331, 5.568, 11.157], [3.47, 10.226, 7.859], [5.275, 10.912, 4.892], [10.418, 11.005, 11.116], [10.169, 2.452, 6.564], [7.88, 13.808, 5.545], [4.866, 5.804, 12.385], [13.429, 2.13, 9.361], [2.811, 6.861, 13.084], [2.581, 11.659, 6.208], [12.086, 14.356, 12.624], [2.552, 0.507, 3.46], [4.585, 0.014, 9.926], [2.795, 2.945, 10.893]]}}, "run_times": ["melt and quench on a learned NEP in LAMMPS, and an anneal on PET-MAD-S 1.6, 6 runs (100 atoms): 949 to 1,530 s each on 4 vCPUs (AMD EPYC).", "r²SCAN+rVV10 relaxation in VASP, 6 runs (100 atoms): 436 to 1,807 s each on 16 vCPUs (AMD EPYC, Intel Xeon).", "r²SCAN response to a field in VASP, 3 runs (100 atoms): 1,110 to 2,583 s each on 16 vCPUs (AMD EPYC, Intel Xeon).", "r²SCAN+rVV10 force constants in VASP, 3 runs (100 atoms): 479 to 1,037 s each on 16 vCPUs (AMD EPYC, Intel Xeon).", "r²SCAN+rVV10 elastic constants in VASP, 6 runs (100 atoms): 756 to 3,203 s each on 16 vCPUs (AMD EPYC, Intel Xeon).", "HSE06 levels in VASP, 4 runs (100 atoms): 178 to 248 s each on 16 vCPUs (AMD EPYC).", "r²SCAN optical spectrum in VASP, 4 runs (100 atoms): 403 to 704 s each on 16 vCPUs (AMD EPYC, Intel Xeon).", "r²SCAN response to a field in VASP, with no result: 145 s on 16 vCPUs (AMD EPYC)."]}